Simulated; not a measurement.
{"what": "The passage of one Al atom through graphene with a Stone–Wales defect.", "series": ["Metals through graphene with a Stone–Wales defect (the metal changes)", "Al through openings in graphene (the opening changes)", "Al through sheets with a Stone–Wales defect (the sheet changes)"], "method": "Plane-wave PAW DFT in our DFT code, with a smooth cutoff about 390 eV, Gaussian smearing of 0.05 eV, a dipole correction and a search for lower electronic states at each minimum and top. Structures, and every value that names no other method, are from r²SCAN+rVV10 on a shifted 2×2 k-mesh, at its own lattice constant. The values of HSE06+rVV10, rev-vdW-DF2, RPBE are single points at those structures, and not their own minima or saddles. HSE06's rVV10 has our DFT code's own fitted damping. RPBE has no dispersion. Each value under energies includes the change that r²SCAN+rVV10 gave on a shifted 4×4 k-mesh. The periodic cell is neutral, with one guest, and the sheet free-standing, with no substrate, metal film or field. Energies are static, with no zero-point or thermal terms, and with collinear spin and no spin–orbit coupling.", "search": "The learned potential PET-MAD-S 1.6 proposed the structures: it dropped the atom on up to ten spots of each face (or of one, where they're alike) and put it at 16 random places in the sheet, all within 2.5 Å of the defect's middle, and relaxed 11 ways through, of which 1 had its minima relaxed in DFT. The minima and tops given here were then relaxed in r²SCAN+rVV10, with every atom free and the cell fixed, the tops by a climbing elastic band. The atom was also dropped into the widest channel in r²SCAN+rVV10 itself. The path is the lowest over all those hops, which may be joined through copies by symmetry. Hops that looked far lower than the highest weren't climbed. No path was tried on which the atom stays behind in place of one of the sheet's, so a lower route may exist. The landings and the path were chosen on the coarser k-mesh. In choosing the deepest minimum, one more within 0.15 eV of the lowest was also compared on the finer one.", "lab_check": "The barriers are unchecked, as we found no measured one for a metal's passage through a known opening. Against related measurements, mostly on supported sheets or bulk crystals, r²SCAN+rVV10 missed two of our marks. Taking a top under the free atom's energy plus 0.3 eV as passable, it gave 4 of 5 reported outcomes (3 of them inferred with DFT's help), but not the only one that was blocked, Au at bilayer silica. For K on graphene it gave a binding 46% (0.46 eV) stronger, and a height just over 7% lower, than those on graphite, against marks of 25% and 7%. It met our marks on 6 bond lengths in graphene's holes (1.2% off on average; 4 are EXAFS fits of N-doped carbon powders) and on adatoms' sites and magnetism (5 of 6 right, but not Co's site).", "known_errors": "The search can miss a lower path or minimum. A second one, with other random starts and twice the effort, moved 5 of 58 random cases' barriers by over 0.1 eV: one down by 0.4 eV (53%), and four up by 8 to 14%. Another learned potential led DFT to a barrier over 0.1 eV lower in 2 of 27 (by 4 to 5%), and to such a deeper minimum in 1 of 28 (by 7% of its binding). Cells about twice as large moved 10 barriers by 0.05 eV on average (1.5% of their mean, but 45% of the smallest), and their binding energies by up to 7%, though the cases that depend most on the k-mesh weren't among them. In 4 cases VASP, on the same structures, differed by up to 0.02 eV in the barrier (at most 8%) and up to 0.13 eV in the binding energy (29% of that one).", "definitions": "A minimum counts if the guest has pulled none of the sheet's atoms from its place and lies within 3.3 Å of the defect's axis, or else only where no other was found. A landing is the lowest such one that an atom dropped from that side relaxed into, which can lie within the sheet, or at which the proposed paths stopped at over 0.5 Å from the middle on that side, if the way from there has the same top. A barrier is the path's top over that landing, so it leaves out the energy to get away again afterwards. The binding energy is the free atom's and the empty sheet's, less that of the deepest minimum that counts, which needn't lie on the path. A height is over the sheet's middle plane, as that lies about the atom. The solid metal is fcc Al.", "empty_sheet": {"cell": "C72", "unstrained_lattice_constant_A": 2.455, "faces_are_alike": true, "widest_straight_channel_radius_to_the_nuclei_A": 1.5, "buckling_A": 1.22, "cell_moment_muB": {"r²SCAN+rVV10": 0.0, "HSE06+rVV10": 0.0, "rev-vdW-DF2": 0.0, "RPBE": 0.0}, "work_function_of_the_upper_face_eV": 4.31, "about": "This is the lowest form that was found from starts near the plain cut. One whose atoms have hopped to other sites could be lower.", "largest_move_as_the_opening_relaxed_A": 0.65}, "free_atom_moment_muB": {"r²SCAN+rVV10": 1.0, "HSE06+rVV10": 1.0, "rev-vdW-DF2": 1.0, "RPBE": 1.0}, "energies": {"barrier_from_above_eV": {"r²SCAN+rVV10": 4.12, "HSE06+rVV10": 4.57, "rev-vdW-DF2": 4.34, "RPBE": 4.42}, "binding_energy_eV": {"r²SCAN+rVV10": 1.71, "HSE06+rVV10": 1.81, "rev-vdW-DF2": 1.72, "RPBE": 1.22}, "top_over_the_free_atom_eV": {"r²SCAN+rVV10": 2.41, "HSE06+rVV10": 2.76, "rev-vdW-DF2": 2.62, "RPBE": 3.19}, "deepest_minimum_over_the_solid_metal_eV": {"r²SCAN+rVV10": 2.03}, "top_over_the_solid_metal_eV": {"r²SCAN+rVV10": 6.15}, "deepest_minimum_over_an_adatom_on_the_perfect_sheet_eV": {"r²SCAN+rVV10": -0.64, "HSE06+rVV10": -0.67, "rev-vdW-DF2": -0.58, "RPBE": -0.57}, "top_over_an_adatom_on_the_perfect_sheet_eV": {"r²SCAN+rVV10": 3.49, "HSE06+rVV10": 3.9, "rev-vdW-DF2": 3.76, "RPBE": 3.84}}, "agreement": {"barrier_from_above": "The 4 functionals span 0.45 eV (11% of r²SCAN+rVV10's value), and agree on the sign.", "binding_energy": "The 4 functionals span 0.59 eV (35% of r²SCAN+rVV10's value), and agree on the sign.", "top_over_the_free_atom": "The 4 functionals span 0.78 eV (32% of r²SCAN+rVV10's value), and agree on the sign."}, "rates": {"about": "log₁₀ of the passages a second of an atom at the upper landing, by Arrhenius's law with an assumed, and not calculated, attempt frequency of 10¹³ per second. It leaves out getting away on the far side, and the atom's leaving by easier ways.", "at_100_C": {"r²SCAN+rVV10": -42.6, "HSE06+rVV10": -48.7, "rev-vdW-DF2": -45.6, "RPBE": -46.7, "spread_in_decades": 6.1}, "at_400_C": {"r²SCAN+rVV10": -17.8, "HSE06+rVV10": -21.2, "rev-vdW-DF2": -19.5, "RPBE": -20.1, "spread_in_decades": 3.4}}, "landing_from_above": {"height_A": 2.03, "nearest_neighbours_A": {"C": [2.32, 2.41, 2.41, 2.44, 2.44]}, "guest_hirshfeld_moment_muB": 0.03, "guest_bader_charge_e": 0.87, "largest_move_of_a_sheet_atom_A": 0.1, "cell_moment_muB": {"r²SCAN+rVV10": 0.0, "HSE06+rVV10": 1.0, "rev-vdW-DF2": 0.0, "RPBE": 0.0}, "about_the_moments": "On the finer k-mesh r²SCAN+rVV10 gives the cell 0.88 μB, so these moments, and the splitting of any levels, come partly from the coarser one.", "work_function_of_the_upper_face_eV": 4.21}, "top_of_the_path": {"height_A": 1.17, "nearest_neighbours_A": {"C": [1.95, 1.99, 2.05, 2.1, 2.18]}, "guest_hirshfeld_moment_muB": 0.01, "guest_bader_charge_e": 1.95, "sheet_bonds_opened": ["C–C from 1.47 to 2.43 Å", "C–C from 1.47 to 2.18 Å"], "largest_move_of_a_sheet_atom_A": 1.62, "cell_moment_muB": {"r²SCAN+rVV10": 1.0, "HSE06+rVV10": 1.0, "rev-vdW-DF2": 1.0, "RPBE": 1.0}, "work_function_of_the_upper_face_eV": 4.29, "energy_of_bending_the_sheet_alone_eV": 8.06}, "path": {"about": "From above to below, in r²SCAN+rVV10, without the finer mesh. Energies count from the landing from above, and the images' include the smearing's entropy.", "steps": [{"minimum_eV": 0.0, "height_A": 2.03, "nearest_neighbours_A": {"C": [2.32, 2.41, 2.41, 2.44, 2.44]}}, {"hop": "climbed", "top_eV": 4.09, "images_height_A": [2.03, 2.12, 2.06, 2.0, 1.98, 1.17, 0.43, -0.35, -0.96], "images_eV": [0.0, 0.09, 0.15, 0.22, 0.22, 4.09, 2.99, 2.75, 2.33], "images_cell_moment_muB": [1.0, 1.0, 1.0, 1.0, 1.0, 1.0, 1.0, 1.0, 1.0]}, {"minimum_eV": 2.33, "height_A": -0.96, "nearest_neighbours_A": {"C": [1.86, 1.87, 1.99, 2.01]}}, {"hop": "climbed", "top_eV": 3.11, "images_height_A": [-0.96, -1.07, -1.53, -1.86, -2.3, -2.24, -2.25, -2.14, -2.03], "images_eV": [2.33, 2.55, 3.11, 2.24, 0.65, 0.24, 0.12, 0.07, 0.0], "images_cell_moment_muB": [1.0, 1.0, 1.0, 1.0, 1.0, 1.0, 1.0, 1.0, 1.0]}, {"minimum_eV": 0.0, "height_A": -2.03, "nearest_neighbours_A": {"C": [2.32, 2.41, 2.41, 2.44, 2.44]}}], "crosses_this_far_from_the_axis_A": 0.6}, "structures": {"about": "Cartesian positions in Å, from r²SCAN+rVV10, of the guest and of 24 of the sheet's atoms about its way.", "cell": [[14.728, 0.0, 0.0], [-7.364, 12.755, 0.0], [0.0, 0.0, 14.0]], "empty": ["C -0.31 -0.54 -0.22", "C 0.31 0.54 0.22", "C -1.68 2.41 0.21", "C -0.36 1.84 0.38", "C -1.77 3.87 0.25", "C 1.77 -3.87 -0.25", "C 0.36 -1.84 -0.38", "C 1.68 -2.41 -0.21", "C 1.77 0.61 0.38", "C 2.93 -0.25 0.21", "C 0.72 2.67 0.61", "C 1.95 1.96 0.61", "C 0.66 4.04 0.56", "C 2.92 -1.69 0.00", "C 4.24 0.40 0.25", "C 3.17 2.60 0.56", "C -4.24 -0.40 -0.25", "C -3.17 -2.60 -0.55", "C -2.93 0.25 -0.21", "C -1.77 -0.61 -0.38", "C -2.92 1.69 0.00", "C -0.66 -4.04 -0.55", "C -1.95 -1.96 -0.61", "C -0.72 -2.67 -0.61"], "landing_from_above": ["Al -1.06 -1.83 1.64", "C -0.32 -0.55 -0.15", "C 0.33 0.57 0.26", "C -1.68 2.42 0.24", "C -0.35 1.84 0.43", "C -1.77 3.87 0.28", "C 1.77 -3.87 -0.25", "C 0.35 -1.83 -0.32", "C 1.69 -2.42 -0.17", "C 1.77 0.62 0.43", "C 2.93 -0.24 0.24", "C 0.73 2.69 0.68", "C 1.96 1.98 0.68", "C 0.67 4.05 0.60", "C 2.92 -1.68 0.03", "C 4.23 0.41 0.28", "C 3.18 2.61 0.60", "C -4.24 -0.40 -0.25", "C -3.18 -2.61 -0.62", "C -2.94 0.26 -0.18", "C -1.76 -0.62 -0.32", "C -2.92 1.68 0.03", "C -0.66 -4.06 -0.62", "C -1.96 -1.97 -0.63", "C -0.73 -2.68 -0.62"], "top_of_the_path": ["Al -0.05 0.14 0.64", "C 0.03 -0.91 -1.11", "C 0.60 0.26 -1.35", "C -1.76 2.46 -0.25", "C -0.45 1.85 -0.29", "C -1.81 3.90 -0.22", "C 1.80 -3.89 0.06", "C 0.44 -1.85 -0.08", "C 1.76 -2.47 -0.12", "C 1.84 0.56 -0.64", "C 3.00 -0.29 -0.43", "C 0.69 2.63 -0.34", "C 1.92 1.94 -0.35", "C 0.65 4.01 -0.19", "C 2.97 -1.73 -0.31", "C 4.26 0.39 -0.24", "C 3.12 2.57 -0.13", "C -4.29 -0.38 0.14", "C -3.15 -2.54 0.44", "C -3.03 0.29 0.11", "C -1.87 -0.48 0.34", "C -2.99 1.73 -0.07", "C -0.65 -3.96 0.46", "C -1.93 -1.87 0.44", "C -0.70 -2.59 0.38"]}, "run_times": ["relaxation with r²SCAN+rVV10 in our DFT code (2 atoms): 4 s on 8 vCPUs (AMD EPYC).", "starting structures, relaxed by the learned potential PET-MAD-S 1.6 (72 atoms): 119 s on 4 vCPUs (AMD EPYC).", "r²SCAN+rVV10 relaxations in our DFT code, with searches for lower electronic states, 12 runs (72 to 73 atoms): 77 to 361 s each on 16 vCPUs (AMD EPYC).", "a search for resting places and paths, by the learned potential PET-MAD-S 1.6 (73 atoms): 1,003 s on 8 vCPUs (AMD EPYC).", "r²SCAN+rVV10 climbing elastic band in our DFT code, with a search for lower electronic states at its top, 2 runs (73 atoms): 2,015 to 2,057 s each on 16 vCPUs (AMD EPYC).", "single points in our DFT code, with searches for lower electronic states, by r²SCAN+rVV10, rev-vdW-DF2, RPBE, 5 runs (1 to 73 atoms): 145 to 973 s each on 16 vCPUs (AMD EPYC, AMD EPYC 9755, Intel Xeon).", "HSE06+rVV10 single point in our DFT code, started from r²SCAN+rVV10's, with searches for lower electronic states, 4 runs (1 to 73 atoms): 26 to 33 s each on one H200.", "single points in our DFT code, with searches for lower electronic states, by r²SCAN+rVV10 (72 atoms): 178 s on 16 vCPUs (AMD EPYC).", "r²SCAN+rVV10 relaxation of the solid metal in our DFT code (1 atoms): 6 s on 8 vCPUs (AMD EPYC)."]}